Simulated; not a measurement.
{"formula": "C10H18N8O14U", "space_group": "P-1", "property": "effective masses", "method": {"name": "r²SCAN+rVV10 without spin–orbit coupling or phonons, as the bare bands' conductivity masses, averaged over each edge's carriers at 300 K", "program": "The DFT code and BoltzTraP2 26.3.1"}, "notes": ["A carrier's mass is the harmonic mean over directions.", "The distance to the next band is the least at one k-point, among the states within 0.1 eV of the edge.", "A density-of-states mass gives the effective density of states at 300 K, and can lie under the conductivity mass where a band isn't parabolic.", "Values are capped at 50 mₑ. A heavier mass is only rough, and the interpolation's noise can make it far too light.", "In reality an actinide's 5f bands are much changed by spin–orbit coupling and by correlation, which are left out, so the figures for any edge that is made of them are only a rough guide.", "Coordinates of k are in the reciprocal axes of the conventional cell.", "The remaining notes are on the crystal's structure and ground state.", "In a crystal of molecules, the gap in r²SCAN+rVV10 was typically 35 to 45% narrower than by G₀W₀ in our tests.", "With spin–orbit coupling a gap in r²SCAN+rVV10 is usually too narrow, so it needn't be nearer the real one than the gap without."], "caution": "Some of these results are doubtful; see the notes after them.", "structure": {"cell": {"a": 7.981, "b": 8.262, "c": 8.458, "alpha": 91.32, "beta": 98.99, "gamma": 111.52}, "sites": [["U", "1a", 0, 0, 0], ["C", "2i", 0.027, 0.5907, 0.3], ["C", "2i", 0.0428, 0.2536, 0.5255], ["C", "2i", 0.2013, 0.3592, 0.6212], ["C", "2i", 0.2793, 0.5788, 0.8602], ["C", "2i", 0.2921, 0.812, 0.477], ["O", "2i", 0.0906, 0.8951, 0.1508], ["O", "2i", 0.1325, 0.2806, 0.1563], ["O", "2i", 0.2011, 0.9391, 0.826], ["O", "2i", 0.3203, 0.1855, 0.9679], ["O", "2i", 0.3497, 0.2445, 0.3265], ["O", "2i", 0.3693, 0.5041, 0.2663], ["O", "2i", 0.4913, 0.0956, 0.8396], ["N", "2i", 0.0972, 0.7116, 0.4243], ["N", "2i", 0.1538, 0.4551, 0.729], ["N", "2i", 0.2896, 0.3436, 0.2528], ["N", "2i", 0.3447, 0.075, 0.8762], ["H", "2i", 0.0174, 0.1597, 0.4255], ["H", "2i", 0.1051, 0.5416, 0.2327], ["H", "2i", 0.2031, 0.6382, 0.921], ["H", "2i", 0.3171, 0.8499, 0.605], ["H", "2i", 0.3425, 0.3783, 0.6215], ["H", "2i", 0.3407, 0.5097, 0.9441], ["H", "2i", 0.3311, 0.9274, 0.41], ["H", "2i", 0.3682, 0.7317, 0.4528], ["H", "2i", 0.3857, 0.6796, 0.8124]], "relaxed_in": "r²SCAN+rVV10", "starting_structure": "a measured one from the Crystallography Open Database"}, "values": {"electron_mass_mₑ": "over 50", "electron_masses_by_direction_mₑ": {"at 20° from [110]": "over 50", "at 17° from [10−1]": "over 50", "at 10° from [1−11]": "over 50"}, "electron_density_of_states_mass_mₑ": 34, "effective_density_of_conduction_states_at_300_K_per_cm3": 5.1e+21, "conduction_bottom_at": "zone-boundary point k = (−0.5, 0.5, 0.5)", "distance_to_the_next_conduction_band_eV": 0.03, "hole_mass_mₑ": 27, "hole_masses_by_direction_mₑ": {"along [111]": 9.6, "at 19° from [1−10]": "over 50", "at 15° from [01−1]": "over 50"}, "hole_density_of_states_mass_mₑ": 16, "effective_density_of_valence_states_at_300_K_per_cm3": 1.6e+21, "valence_top_at": "zone-boundary point k = (0, 0.5, 0)", "distance_to_the_next_valence_band_eV": 0.05}, "ground_state": {"method": "r²SCAN+rVV10", "program": "dft", "energy_above_hull_meV_per_atom": 487, "magnetic_order": "none"}, "notes_on_the_results": {"notes": ["The conduction band comes within 0.02 eV of its bottom at the zone-boundary point k = (0, 0.5, 0) too.", "Electrons, whose edge lies at the zone-boundary point k = (−0.5, 0.5, 0.5): 4900 mₑ at 20° from [110], 14000 at 17° from [10−1] and 28000 at 10° from [1−11], with a harmonic mean of 9500. Their band comes within 0.02 eV of that edge at the zone-boundary point k = (0, 0.5, 0), where the gap counts as direct. Their density-of-states mass, with all bands and valleys, is 34.4 mₑ. At the edge's own wavevector, the next band lies 0.03 eV higher. Among the states within 0.1 eV of the edge, that vertical distance is no smaller.", "Holes, whose edge lies at the zone-boundary point k = (0, 0.5, 0): 9.58 mₑ along [111], 150 at 19° from [1−10] and 570 at 15° from [01−1], with a harmonic mean of 26.6. Their density-of-states mass, with all bands and valleys, is 16.2 mₑ. At the edge's own wavevector, the next band lies 0.13 eV lower. Among the states within 0.1 eV of the edge, that vertical distance falls to about 0.05 eV.", "HSE06 puts the valence top at zone-boundary point k = (−0.5, 0.5, 0.5), so the holes' masses may differ from these."], "on_the_method": {"known_error": "We have no test on crystals of molecules or on bands as narrow as its electrons' and holes', whose masses depend strongly on the functional, and whose real carriers often hop as small polarons."}}, "run_times": {"this_property": ["r²SCAN+rVV10 single point with band energies, 4 runs (51 atoms, 3×3×3 k-mesh): from 12 s (bands at 61 k-points) to 36 s (bands at 320 k-points) on 16 vCPUs (AMD EPYC), summing to 97 s.", "BoltzTraP2, band interpolation and Boltzmann transport (51 atoms, 6 bands, 158 irreducible k-points): 4 s on 4 vCPUs (Intel Xeon).", "Together these used 26 vCPU-minutes."]}}